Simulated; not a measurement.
{"material": "amorphous Si₆₁B₃₉ oxide", "nominal_atomic_percent": {"B": 13.9, "O": 64.35, "Si": 21.75}, "how_its_cells_were_made": "The learned potential PET-MAD-S 1.6 cooled 6 melts of about 101 atoms (starting temperature 4300 to 4500 K) at 120 K/ps, with its pressure corrected to DFT's, to 45% of their starting temperature, and then to 300 K in a few ps. VASP, in r²SCAN+rVV10 without spin, then relaxed each glass's atoms and volume at 0 K. Springs kept the hot anions from pairing. So fast a quench leaves more disorder than a real glass has, and the composition may really crystallise or unmix.", "cell": "Number 3 of 6. One cell's values scatter about the glass's.", "atoms_in_the_cell": {"B": 14, "O": 65, "Si": 22}, "structure": {"method": "A learned potential's quench, last relaxed in r²SCAN+rVV10 by our DFT code.", "cubic_cell_side_angstrom": 11.091, "positions_angstrom": {"B": [[4.2, 7.48, 5.59], [6.58, 4.82, 10.64], [4.66, 3.9, 9.1], [3.34, 10.15, 10.69], [10.84, 10.9, 2.92], [10.31, 3.16, 0.81], [10.79, 5.63, 7.8], [3.81, 6.08, 1.65], [2.62, 0.28, 8.72], [9.9, 1.7, 5.94], [1.57, 3.24, 0.02], [0.23, 0.87, 8.34], [7.44, 9.2, 6.47], [2.51, 3.51, 5.03]], "O": [[10.94, 4.73, 3.9], [10.51, 0.48, 5.76], [2.41, 10.49, 9.74], [5.42, 4.7, 9.9], [9.82, 10.9, 2.01], [3.74, 11.09, 0.52], [9.74, 7.7, 3.94], [10.55, 2.85, 5.65], [7.25, 1.64, 0.81], [8.54, 9.98, 6.67], [2.04, 2.27, 4.76], [8.36, 1.3, 9.53], [0.03, 9.84, 3.71], [6.71, 4.24, 0.77], [6.86, 9.1, 5.23], [4.88, 7.03, 6.69], [4.83, 2.41, 0.91], [7.11, 5.97, 7.72], [3.76, 3.89, 4.64], [2.96, 1.58, 2.43], [4.45, 5.18, 2.45], [8.53, 3.74, 8.44], [7.0, 0.56, 4.7], [5.19, 2.71, 8.71], [2.53, 6.42, 2.02], [2.55, 2.29, 10.94], [9.65, 3.23, 10.72], [0.39, 7.73, 1.92], [3.8, 8.78, 5.43], [7.47, 9.99, 2.75], [8.65, 1.7, 6.47], [3.84, 8.9, 10.77], [5.34, 7.38, 9.25], [4.45, 6.57, 0.56], [9.75, 6.03, 8.6], [10.85, 8.95, 6.14], [3.87, 6.6, 4.59], [1.57, 0.95, 8.18], [2.64, 10.9, 4.4], [7.66, 5.52, 10.18], [0.98, 5.49, 8.25], [6.04, 5.17, 4.45], [2.87, 8.85, 2.81], [9.47, 5.89, 2.08], [1.62, 4.47, 10.54], [6.92, 8.55, 7.54], [1.69, 4.37, 5.69], [5.05, 10.15, 3.61], [9.62, 3.31, 1.98], [8.43, 4.29, 4.06], [10.64, 10.77, 8.16], [0.55, 0.9, 3.03], [6.24, 0.87, 7.2], [7.96, 10.38, 0.16], [5.98, 0.44, 9.81], [10.66, 2.05, 8.59], [6.63, 2.97, 5.59], [1.23, 7.58, 4.33], [2.79, 6.71, 9.64], [9.02, 8.39, 1.43], [6.43, 2.93, 2.99], [0.56, 2.94, 0.87], [3.43, 4.33, 8.65], [10.5, 5.35, 6.49], [3.87, 0.48, 8.22]], "Si": [[8.57, 9.93, 1.59], [9.29, 2.58, 9.29], [11.0, 8.5, 4.6], [4.1, 7.39, 10.29], [8.26, 5.35, 8.69], [3.5, 1.54, 0.93], [9.61, 4.56, 3.0], [2.03, 1.11, 3.66], [6.3, 2.81, 1.4], [6.04, 7.21, 7.8], [3.58, 9.64, 4.05], [6.6, 10.22, 4.07], [10.12, 10.29, 6.71], [7.37, 0.65, 10.63], [4.48, 5.21, 4.07], [0.09, 4.31, 5.45], [1.78, 7.63, 2.78], [7.12, 1.5, 6.01], [5.32, 1.13, 8.49], [2.22, 5.25, 9.25], [6.9, 3.83, 4.26], [9.93, 7.41, 2.32]]}}, "density": {"method": "The volume that VASP's r²SCAN+rVV10 gave after the learned potential's quench.", "known_error": "It was 4% from the measured density (root mean square) in 45 oxide glasses and dense films.", "g_per_cm3": 2.2}, "thermal_conductivity": {"method": "Calculated by the harmonic theory of Allen and Feldman, in r²SCAN+rVV10 without spin, by our plane-wave PAW DFT code. That relaxed the cell's atoms again at its volume, to 0.003 eV/Å, and found its force constants by perturbation theory, at 500 eV and Γ. They were interpolated to 4×4×4 wavevectors, with the long-ranged forces of the Born charges. A mode's diffusivity sums its couplings to the others by the heat flux, and we gave that sum's delta function a Gaussian's standard deviation of 1.7 meV, which is four spacings of the lower half of the modes. The modes have Bose–Einstein statistics, and the structure is frozen at every temperature. Anharmonicity, the long free paths of sound waves, any electrons' heat and a film's interfaces are left out.", "known_error": "It usually reads low, and it failed its check on films. For about 55 bulk oxide glasses at room temperature, it gave a median 0.8 of the measured value, and 0.65 to 1.1 for eight in ten. About a quarter of those were measured as diffusivities, which we multiplied by our own heat capacities. For 19 oxide and nitride films the median was 0.8 too, but that range was 0.5 to 1.6, and it predicted the changes between one laboratory's films no better than assuming none. In–Zn and In–Ga–Zn oxides read 0.45 to 0.75, and no oxide of Hf or Zr could be checked. Other temperatures are nearly unchecked, and the cold values can be much lower still, as Si₃N₄'s was at 100 K.", "at_300_k_w_per_m_k": 0.802, "along_x_y_and_z_at_300_k_w_per_m_k": [0.979, 0.739, 0.687], "by_temperature_w_per_m_k": {"100 K": 0.408, "150 K": 0.555, "200 K": 0.66, "250 K": 0.74, "300 K": 0.802, "400 K": 0.892, "500 K": 0.953, "600 K": 0.996}}, "dielectric_response": {"method": "Perturbation theory in r²SCAN+rVV10 by our DFT code, on a shifted 2×2×2 mesh, with the ions' part from the harmonic modes at Γ. One soft mode can dominate that part in a cell.", "known_error": "These weren't themselves checked against measurements. In 356 oxide cells both constants were a median 2% above those of a method in VASP, whose static constant erred by about 25% against measured oxides. That one was 1.6 to 1.8 times too high for five of nine films with much La or Zr, and only 0.4 to 0.6 of the four highest measured constants, those of Nb₂O₅, SrTa₂O₆, LaLuO₃ and a bismuth borate.", "electronic_dielectric_constant": 2.2, "static_dielectric_constant": 3.83, "mean_born_charges_e": {"B": 2.27, "O": -1.6, "Si": 3.27}}, "run_times": ["r²SCAN+rVV10 relaxation, perturbation theory with a field and Allen–Feldman sums in our DFT code (101 atoms): 289 s on 16 vCPUs (AMD EPYC)."]}